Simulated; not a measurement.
{"film": "amorphous In–Zn oxide (In:Zn = 1:2)", "defect": "one H in an oxygen vacancy", "series": "Single H atoms in oxygen vacancies in amorphous In–Zn oxide (In:Zn = 1:2), from site to site", "method": "Plane-wave PAW DFT in our DFT code, at the one k-point (¼, ¼, ¼) and at the film's own fixed lattice. r²SCAN found the structures, with the middle of a smooth cutoff at 330 eV in the searches and then at 540 eV. HSE06, DD-PBE0 and HISS are single points at those structures, at 510 eV. DD-PBE0 has 1/ε∞ = 0.249 of exact exchange, by the film's calculated ε∞, and HISS is a double range-separated hybrid. An even number of electrons was relaxed without spin, and then tested for a lower magnetic state in r²SCAN, but in the hybrids only at saddles with a narrow gap. \"HSE06, relaxed\" is no single point, but has each structure converged again in HSE06. At each charge DFT relaxed starting structures about the site, and for a full shell that stayed there a learned potential proposed more. The lowest form at the site was taken, which needn't be the lowest in the cell. Where hops were searched, it then settled, step by step, into any lower minimum that it reaches with its electrons kept, either over less than 0.2 eV or, if that minimum is no hop away, by a way no higher than its lowest hop. Values are for the settled form unless they say otherwise. Only forms with the H on metal were searched, and a hydroxyl beside trapped electrons may lie lower. Further electrons count as the defect's if a metal within 4.2 Å of the H has a good share of them, so their trap may be a new bond beside it. Some starts at −1 moved metals or an O by 1 to 3 Å to make room for one, and how fast such a form arises is unknown. The learned potential followed up only the first round of those starts, and only where that gave a new or lower form. A formation energy has the Fermi level at the conduction edge, counts O from ½O₂ and H from ½H₂ at rest, and has Kumagai and Oba's correction for a charge's images. A level (q/q′) is the Fermi level at which those charges tie. Levels are counted from the same method's conduction edge in the perfect cell, with its atoms at rest, so a negative one is in the gap and a positive one in the band. That edge is at Γ, from a 2×2×2 mesh. Electrons that spread over more than a quarter of the atoms are the band's, and give no value. Atoms' shares and charges, lengths and harmonic wavenumbers are r²SCAN's. A free energy adds the ideal gas and three modes for each atom that comes or goes, and no other change in the film's vibrations or edges. To see whether the glass itself had relaxed, each full shell's form was undone, with any missing O put back in the best of up to 25 holes. A form one hop away wasn't, and may include such a gain. It's the end of one of the lowest few hops, and others may end lower. In, Ga and Zn count as bonded to O within 2.65, 2.35 and 2.5 Å, and to H within 2.45, 2.2 and 2.25. A bond to O is broken or made if it passes that by 0.15 Å on both sides. Coordinates are in Å from the O, the vacant site, the H or the middle of two H.", "film's_making": "The film is modelled by 7 cubic, periodic and stoichiometric cells of 156 atoms, with no surface and no hydrogen of their own. A learned potential cooled each from a melt, at 10 K/ps from 1,900 to 700 K, at no pressure. 1 more of this film's cells was dropped for beginning to crystallise. r²SCAN relaxed the cells to zero pressure, though a cube keeps a shear stress of about 1 GPa, and aged them: it put a vacancy (neutral, and +2) or a proton at each O, or a hydride beside each metal atom, relaxed, undid that and relaxed again, and kept any form that was over 0.04 eV lower with no O–O or metal–metal bond. A wider search can still find lower ones. A sputtered or ALD film isn't made so, and its structure may differ.", "known_errors": "At 34 sites r²SCAN's search was repeated with twice the effort and another seed. Of their 60 forms, 49 kept their energy within 0.05 eV. Seven came out lower, by up to 0.4 eV (about 30% of r²SCAN's gap), and four higher, by up to 0.75. Forms in five compositions were relaxed again in cells eight times as large, in r²SCAN at the lower cutoff and with no new search. Some bare vacancies then gave their electrons to the band, and fell by 0.4 to 1.5 eV (30% of r²SCAN's gap or more), so the small cell can hold forms that a film wouldn't. They were all three neutral ones whose filled level lay within 0.3 eV of the conduction edge, three of 13 from there to 0.7, and seven of nine at +1 within 0.6, but none of 13 deeper forms. With electrons kept at the defect, 39 levels moved by 0.05 eV (root mean square; 4% of that gap), and 81 formation energies by 0.06, but 20 others, in which more than five atoms move over 0.5 Å, by 0.18 (15%). At the same structures, 16 r²SCAN levels differed in VASP by 0.04 eV, and 40 formation energies by 0.07 (root mean squares; 3 and 5% of the gap). From each method's conduction edge, 29 levels lay on average 0.57 eV higher in r²SCAN than in the RPA with G₀W₀'s edge, and 0.40 higher in HSE06 (19 and 14% of G₀W₀'s gap). DD-PBE0's and HISS's differed from the RPA's by 2 and 5% of it (root mean squares), though their gaps are 17% wider. Those tests were made before starts that rearrange the film were added at −1. With about twice the starts, that form's energy then stayed within 0.05 eV at 11 of 16 sites, fell at two, by up to 0.7 eV (about half of r²SCAN's gap), and rose at three, by up to 0.5. In cells eight times as large, 20 forms with two electrons trapped beside one H were relaxed again too. Five of the nine whose filled level lay over r²SCAN's conduction edge or within 0.3 eV of it gave them to the band, but none of 11 deeper ones. With their electrons kept, their levels moved by 0.05 eV (root mean square; 3% of r²SCAN's gap). ", "lab_check": "We found no measured thermodynamic level or formation energy of this defect in an amorphous film, so those and their trends with composition are unchecked. In crystalline ZnO, r²SCAN makes H on an O site a shallow donor, as is observed. Five of hydrogen's harmonic wavenumbers in crystalline ZnO and In₂O₃ were 5.3% from measured ones in r²SCAN (root mean square, with the stretches' anharmonicity taken out), which just misses our bar of 5%. This defect's two were 8% low and 5% high. HSE06's gap of amorphous InGaZnO₄ is 21% under measured ones, and DD-PBE0's and HISS's are 8 to 9% over.", "cell": {"atoms": "In24 Zn48 O84", "side_Å": 12.44, "film's_density_g/cm³": 6.17}, "site": "cell 7, site 103 (In3Zn2), an O that was chosen at random, apart from its cell's others", "that_O_in_the_perfect_film": {"its_metals_(and_how_many_O_each_has)": "Zn at 1.95 Å (4 O), In at 2.15 Å (6 O), In at 2.23 Å (6 O), Zn at 2.46 Å (5 O), In at 2.48 Å (6 O)", "Bader_charge_e": -1.3, "electron's_potential_energy_over_the_mean_at_O_eV": 0.1, "atoms_within_3.5_Å_xyz": "O 0.00 0.00 0.00; Zn 1.52 -1.02 0.68; In 0.08 0.38 -2.12; In 0.10 2.13 0.67; Zn -0.37 -0.70 2.33; In -2.47 -0.24 -0.07; O 0.19 1.19 2.57; O 0.40 2.47 -1.41; O -2.10 0.18 -2.04; O 0.43 -2.36 1.70; O -2.11 1.99 0.60; O 2.35 2.02 0.51; O -2.30 -0.59 2.06; O -2.04 -2.38 -0.57; O 2.65 -1.99 -0.48; O 2.18 0.25 -2.65; O -0.19 -1.47 -3.12"}, "cell's_gap_eV": {"r²SCAN": 0.93, "HSE06": 2.03, "DD-PBE0": 2.71, "HISS": 2.93, "HSE06, relaxed": 2.07}, "calculated_static_permittivity_in_the_correction": 14.1, "charges": [{"charge": "+1", "starting_structures": "28", "hydrogen_is": "H on metal", "hydrogen": [{"nearest_O_Å": 2.448, "its_metals": "In at 1.84 Å (5 O), Zn at 1.87 Å (4 O)", "Bader_charge_e": -0.45}], "from_the_chosen_site_Å": 0.68, "film's_change": {"furthest_move": "O by 1.25 Å", "move_over_0.5_Å": "6 O, 3 Zn and 1 In", "bonds_broken": "4 In–O and 4 Zn–O", "bonds_made": "5 In–O and 5 Zn–O"}, "atoms_within_3.5_Å_xyz": "H 0.00 0.00 0.00; In 0.18 0.99 -1.53; Zn 1.42 -0.42 1.15; O 0.56 1.07 2.13; In -2.70 0.08 0.28; O -0.30 -0.76 -2.68; O 0.35 -1.86 2.14; O -2.12 -1.92 -0.19; O 2.53 -1.43 0.00; O -2.27 0.86 -1.61; O 0.22 2.89 -0.58; Zn -0.53 -0.33 2.97; In -0.28 2.81 1.40; O 2.27 0.87 -2.10; Zn -1.06 -2.86 1.24; O -2.37 -0.22 2.37; Zn -1.61 -2.17 -2.14", "H's_wavenumbers_cm⁻¹": [1481, 790, 599], "formation_energy_eV": {"r²SCAN": 2.2, "HSE06": 2.15, "DD-PBE0": 2.45, "HISS": 2.68, "HSE06, relaxed": 2.17}, "of_which_the_images'_correction_in_r²SCAN_eV": 0.08, "to_add_for_a_free_energy_eV": {"note": "Those two gases can't be in equilibrium together. In H₂, water sets a far lower potential for O, which wasn't calculated."}}, {"charge": "0", "starting_structures": "11, of which 9 gave electrons to the conduction band", "hydrogen_is": "H on metal", "hydrogen": [{"nearest_O_Å": 2.845, "its_metals": "Zn at 1.68 Å (3 O), In at 1.97 Å (4 O)", "Bader_charge_e": -0.45}], "trapped_electrons": {"of_the_highest_filled_level": "In with 5 O has 15% (and gains 0.34 e), Zn with 3 O has 13% (and gains 0.21 e), In with 4 O has 8% (and gains 0.30 e)", "closest_of_those_metals": "Zn–In at 2.94 Å, against 2.97 in the perfect film"}, "from_the_chosen_site_Å": 0.54, "film's_change": {"furthest_move": "O by 2.67 Å", "move_over_0.5_Å": "5 O", "bonds_broken": "3 In–O and 3 Zn–O", "bonds_made": "2 In–O and 6 Zn–O"}, "trapped_electrons'_Kohn–Sham_level_eV": {"r²SCAN": -0.26, "HSE06": -0.82, "DD-PBE0": -1.47, "HISS": -1.4, "HSE06, relaxed": -0.73}, "formation_energy_eV": {"r²SCAN": 5.55, "HSE06": 5.43, "DD-PBE0": 5.45, "HISS": 5.84, "HSE06, relaxed": 5.42}}, {"charge": "−1", "starting_structures": "129, of which 87 gave electrons to the conduction band, 9 went to another place or bonding, 2 were passed over, as undoing such a form left the glass itself lower and 1 trapped their charge elsewhere in the film", "hydrogen_is": "H on metal", "hydrogen": [{"nearest_O_Å": 2.863, "its_metals": "Zn at 1.66 Å (3 O), In at 2.00 Å (5 O)", "Bader_charge_e": -0.47}], "trapped_electrons": {"of_the_highest_filled_level": "In with 3 O has 26% (and gains 0.92 e), Zn with 3 O has 9% (and gains 0.17 e)", "closest_of_those_metals": "In–Zn at 2.72 Å, against 3.21 in the perfect film"}, "from_the_chosen_site_Å": 0.61, "film's_change": {"furthest_move": "O by 1.05 Å", "move_over_0.5_Å": "4 O and 1 In", "bonds_broken": "2 In–O and 1 Zn–O", "bonds_made": "1 In–O and 3 Zn–O"}, "atoms_within_3.5_Å_xyz": "H 0.00 0.00 0.00; Zn 1.01 -0.94 0.92; In -0.33 0.43 -1.92; Zn -0.94 -0.56 2.61; O -2.41 0.37 -1.49; In -0.32 2.68 1.04; O 2.10 -2.01 -0.21; O 1.84 2.19 0.70; O -0.12 -2.20 1.97; O -0.35 1.30 2.67; O 1.76 0.16 -2.44; Zn 2.07 1.98 -1.38; O -0.70 -1.46 -2.82; O 2.36 -0.28 2.23; O 0.26 2.52 -2.07; In -3.31 -0.21 0.23; O -2.62 -2.28 -0.28", "H's_wavenumbers_cm⁻¹": [1486, 769, 574], "trapped_electrons'_Kohn–Sham_level_eV": {"r²SCAN": -0.03, "HSE06": -0.62, "DD-PBE0": -1.26, "HISS": -1.12, "HSE06, relaxed": -0.65}, "of_which_the_images'_correction_in_r²SCAN_eV": 0.04, "to_add_for_a_free_energy_eV": {"note": "Those two gases can't be in equilibrium together. In H₂, water sets a far lower potential for O, which wasn't calculated."}}], "stable_charge_at_the_conduction_edge,_before_any_hop": {"r²SCAN": "+1", "HSE06": "+1", "DD-PBE0": "+1", "HISS": "+1", "HSE06, relaxed": "+1"}, "those_methods_agree_on_it": true, "formation_energy_of_this_site's_vacancy_with_no_H,_before_any_settling_elsewhere,_by_charge_eV": {"+2": {"r²SCAN": 1.76, "HSE06": 1.85, "DD-PBE0": 2.46, "HISS": 2.78, "HSE06, relaxed": 1.89}, "0": {"r²SCAN": 3.79, "HSE06": 3.56, "DD-PBE0": 3.58, "HSE06, relaxed": 3.53}}, "energy_of_filling_it_from_H₂,_for_each_H,_with_electrons_at_the_conduction_edge_eV": {"from charge 0 to +1": {"r²SCAN": -1.59, "HSE06": -1.41, "DD-PBE0": -1.13, "HISS": -1.38, "HSE06, relaxed": -1.37}, "from charge +2 to +1": {"r²SCAN": 0.44, "HSE06": 0.3, "DD-PBE0": -0.01, "HISS": -0.11, "HSE06, relaxed": 0.28}}, "notes": ["At charge 0, in r²SCAN, the highest filled level lies over the conduction edge or within 0.6 eV of it, so in a larger cell the band may take its electrons.", "At charge 0, the program warns of unconfirmed_state in HSE06, DD-PBE0 and HISS.", "At charge 0, the form given is a separate and much higher structure, and not the lowest charge's form with one electron fewer, so no level is taken from it.", "At charge −1, in r²SCAN, the highest filled level lies over the conduction edge or within 0.3 eV of it, so in a larger cell the band may take its electrons.", "At charge −1, a start in which the vacancy or its H went to another place or bonding lay 0.4 eV lower in the search."], "note_on_the_runs": "A run of rough relaxations has up to four, with the time of all and the steps of the longest.", "run_times": ["rough r²SCAN relaxations of a search, in our DFT code, 28 runs (156 atoms): 37 to 470 s each on 8 vCPUs (AMD EPYC).", "relaxations with a learned potential, and not DFT, 2 runs (156 atoms): 6 to 8 s each on one shared H100.", "rough r²SCAN relaxations of a search, in our DFT code, 75 runs (156 atoms): 96 to 2,968 s each on 4 vCPUs (AMD EPYC, AMD EPYC 9755, Intel Xeon).", "r²SCAN relaxation and single point, in our DFT code, 5 runs (156 atoms): 121 to 454 s each on 8 vCPUs (AMD EPYC, AMD EPYC 9755, Intel Xeon).", "single points in HSE06, DD-PBE0, HISS, with the search for lower states, in our DFT code, 3 runs (156 atoms): 37 to 176 s each on one H100.", "HSE06 relaxation and single point, in our DFT code, 3 runs (156 atoms): 22 to 51 s each on one H100.", "single points in HSE06, DD-PBE0, HISS, with the search for lower states, in our DFT code, 2 runs (156 atoms): 33 to 36 s each on one H200.", "HSE06 relaxation and single point, in our DFT code, 2 runs (156 atoms): 18 to 19 s each on one H200.", "r²SCAN force constants by finite differences, in our DFT code, 3 runs (156 atoms): 126 to 260 s each on 8 vCPUs (AMD EPYC, AMD EPYC 9755).", "the molecule O₂ in each method, in our DFT code (2 atoms): 65 s on one H200.", "the molecule H₂ in each method, in our DFT code (2 atoms): 80 s on one H200.", "rough r²SCAN relaxations of a search, in our DFT code (156 atoms): 7 s on one H200.", "r²SCAN relaxation and single point, in our DFT code (156 atoms): 11 s on one H200.", "single points in r²SCAN, HSE06, DD-PBE0, HISS, with the search for lower states, in our DFT code (156 atoms): 95 s on one H200.", "single points in HSE06, with the search for lower states, in our DFT code (156 atoms): 31 s on one H200."]}